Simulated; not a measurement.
{"formula": "K3InSb2", "space_group": "Ibam", "property": "band gap", "method": {"name": "HSE06, without phonons or spin–orbit coupling, but for the values that name the coupling", "program": "dft", "known_error": "In our tests on 150 semiconductors to which it gave 1 to 4 eV, HSE06 missed the measured gap by 0.3 eV on average, and was up to about 1 eV too narrow in ionic ones."}, "notes": ["The change that spin–orbit coupling makes to the gap is from HSE06 made self-consistent with it.", "In our tests on 16 gaps under 4 eV, HSE06 with the coupling was 0.2 eV narrower than measured on average, and it can be 1 eV narrower in an ionic crystal."], "structure": {"cell": {"a": 8.242, "b": 15.346, "c": 7.378}, "sites": [["K", "4a", 0, 0, 0.25], ["K", "8j", 0.2035, 0.3248, 0], ["In", "4b", 0.5, 0, 0.25], ["Sb", "8j", 0.1975, 0.6017, 0]], "relaxed_in": "r²SCAN+rVV10", "starting_structure": "a calculated one, made by putting other elements into a structure from the Materials Project or the Crystallography Open Database and relaxing it with the learned potential PET-OMat"}, "values": {"band_gap_eV": 1.45, "gap_type": "direct", "valence_top_at": "Γ", "conduction_bottom_at": "Γ", "least_direct_gap_eV": 1.45, "band_gap_with_spin_orbit_eV": 1.24, "least_direct_gap_with_spin_orbit_eV": 1.24}, "ground_state": {"method": "r²SCAN+rVV10", "program": "dft", "energy_above_hull_meV_per_atom": 0, "band_gap_eV": 1.16, "band_gap_with_spin_orbit_eV": 1.01, "magnetic_order": "none"}, "run_times": {"this_property": ["HSE06 single point with band energies, 2 runs (12 atoms): 11 s (12 k-points, bands at 1 k-point) and 25 s (32 k-points, bands at 6 k-points) on 16 vCPUs (AMD EPYC).", "HSE06+SOC single point with band energies (12 atoms, 12 k-points, bands at 1 k-point): 43 s on 32 vCPUs (AMD EPYC).", "Together these used 33 vCPU-minutes."]}}